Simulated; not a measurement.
{"formula": "Mg2PN3", "space_group": "Cmc2_1", "property": "dielectric response", "method": {"name": "r²SCAN perturbation theory, at 0 K", "program": "dft", "known_error": "In our tests against measurements, in r²SCAN, electronic permittivities of main-group and closed-shell compounds were typically 4% too high (65 crystals), and static ones under 20 were 4% off (85, mostly measured at room temperature)."}, "notes": ["The indices and the reflectance, at normal incidence, hold well below the gap and above the vibrations, and the polarisability is by Clausius and Mossotti's relation. A single permittivity is a mean over directions, and the single index and the reflectance follow from the mean electronic permittivity. The principal indices are listed lowest first, and the birefringence is their spread.", "Tensors have x along a and y in the plane of a and b, and a Born tensor is that of the atom at its site's listed position, with a row for each direction of the field. An element's sites are numbered in the structure's order.", "The listed frequencies are harmonic, at Γ and transverse, with each degenerate set given once. Stability away from Γ wasn't calculated.", "The static permittivity is for a cell that keeps its shape, so it leaves out any part from a piezoelectric strain.", "The remaining notes are on the crystal's structure and ground state.", "The gap in r²SCAN is typically 20 to 30% too narrow, by our tests."], "structure": {"cell": {"a": 9.724, "b": 5.653, "c": 4.707}, "sites": [["Mg", "8b", 0.1633, 0.1662, 0], ["P", "4a", 0, 0.338, 0.4778], ["N", "4a", 0, 0.3901, 0.1233], ["N", "8b", 0.1405, 0.1969, 0.5496]], "relaxed_in": "r²SCAN", "starting_structure": "a calculated one from the Materials Project"}, "values": {"static_permittivity": 9.28, "electronic_permittivity": 3.97, "ionic_permittivity": 5.31, "refractive_index": 1.99, "principal_refractive_indices": [1.983, 1.986, 2.01], "birefringence": 0.028, "reflectance_below_the_gap": 0.11, "electronic_polarisability_Å3_per_formula_unit": 7.69, "static_permittivity_tensor": [[7.43, 0, 0], [0, 7.56, 0], [0, 0, 12.9]], "electronic_permittivity_tensor": [[3.95, 0, 0], [0, 3.93, 0], [0, 0, 4.04]], "born_charges_e": [{"site": "Mg", "mean": 1.99, "tensor": [[1.94, 0.13, 0.01], [-0.13, 1.92, 0.03], [-0.04, 0.06, 2.1]]}, {"site": "P", "mean": 3.46, "tensor": [[3.51, 0, 0], [0, 3.48, -0.45], [0, 0.31, 3.38]]}, {"site": "N1", "mean": -2.5, "tensor": [[-1.62, 0, 0], [0, -2.7, 0.7], [0, 0.81, -3.19]]}, {"site": "N2", "mean": -2.46, "tensor": [[-2.89, 0.38, -0.19], [0.6, -2.31, 0.2], [-0.17, 0.03, -2.19]]}], "infrared_active_frequencies_cm-1": [261, 262, 275, 322, 341, 346, 391, 403, 413, 439, 448, 451, 479, 503, 589, 643, 648, 651, 661, 779, 896, 904, 972, 978, 1002], "permittivity_that_each_adds": [0.0, 0.04, 1.9, 0.0, 0.0, 0.04, 0.02, 0.32, 0.02, 0.32, 0.12, 0.05, 0.26, 0.45, 0.3, 0.09, 0.01, 0.16, 0.21, 0.14, 0.31, 0.17, 0.01, 0.35, 0.02], "other_optical_frequencies_cm-1": [241, 272, 316, 376, 417, 549, 556, 982], "highest_polar_longitudinal_frequency_cm-1": 1123}, "ground_state": {"method": "r²SCAN", "program": "dft", "energy_above_hull_meV_per_atom": 0, "magnetic_order": "none"}, "notes_on_the_results": {"notes": ["Of the 5.31 that the ions add to the mean permittivity, 1.90 comes from the vibration at 275 cm⁻¹ (kinetic energy 60% Mg, 24% N and 17% P) and 0.45 from that at 503 cm⁻¹ (52% N and 44% P). The polar vibrations' mean frequency, weighted by what each adds and taken over inverse squares, is 381 cm⁻¹.", "The lowest optical vibration's kinetic energy is 61% Mg and 30% N, and the highest one's 80% N and 20% P."]}, "run_times": {"this_property": ["r²SCAN DFPT Γ-point phonons, permittivity and Born charges with their ground state (12 atoms, 72 k-points, 288-point k-mesh for the field's response in a reduced basis): 3.3 min on 16 vCPUs (AMD EPYC)."]}}